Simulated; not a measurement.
{"formula": "Au13Al2", "space_group": "P-1", "property": "relaxed structure and formation energy", "method": {"name": "r²SCAN", "program": "dft", "known_error": "On alloys and other crystals with few anions or none in our tests, it missed measured formation enthalpies by 0.05 eV per atom and volumes by 1.5% on average. Its competing phases and elements may have used any of our builds. Put on one zero, their energies agreed within 0.13 meV per atom in nine of ten, but about one magnetic run in fifty ended in another state."}, "notes": ["A learned potential took the relaxation's first steps, and DFT finished it. No distortion of lower symmetry was looked for, except any that an order of spins or orbitals brings, so the crystal may be unstable against one.", "The values with spin–orbit coupling rest on a further run, with no atom moved. All the others leave it out.", "The hull is built from a list of measured and predicted phases of these elements, in the same method. Most of those were relaxed by a learned potential and then loosely by DFT, which in a few left the potential's cell as it was.", "In our tests the cohesive energies of 22 transition metals missed by 0.4 eV per atom on average, and a compound carries its elements' errors in proportion.", "The states at the Fermi level are averaged over about 0.1 eV.", "A label such as Au1 counts that element's sites, in the structure's order.", "The formation energy is relative to fcc Au and fcc Al.", "Our list of phases has no other structure of this formula, so none was compared."], "structure": {"cell": {"a": 5.602, "b": 6.761, "c": 7.488, "alpha": 71.63, "beta": 79.37, "gamma": 75.96}, "sites": [["Au", "1a", 0, 0, 0], ["Au", "2i", 0.0698, 0.4149, 0.7046], ["Au", "2i", 0.1799, 0.1739, 0.2396], ["Au", "2i", 0.2494, 0.5785, 0.9608], ["Au", "2i", 0.2844, 0.0058, 0.6439], ["Au", "2i", 0.4356, 0.3994, 0.3797], ["Au", "2i", 0.4773, 0.8105, 0.1341], ["Al", "2i", 0.1622, 0.7795, 0.4497]], "relaxed_in": "r²SCAN", "before_relaxation": {"source": "a calculated one from the Alexandria database", "space_group": "P-1", "cell": {"a": 5.514, "b": 6.763, "c": 7.796, "alpha": 70.62, "beta": 79.29, "gamma": 78.25}, "sites": [["Au", "1a", 0, 0, 0], ["Au", "2i", 0.0647, 0.4125, 0.7083], ["Au", "2i", 0.1837, 0.1781, 0.2363], ["Au", "2i", 0.2528, 0.5838, 0.9546], ["Au", "2i", 0.2869, 0.004, 0.6477], ["Au", "2i", 0.436, 0.3967, 0.3863], ["Au", "2i", 0.4737, 0.8101, 0.1382], ["Al", "2i", 0.1583, 0.7832, 0.4527]]}}, "values": {"formation_energy_eV_per_atom": -0.118, "energy_above_hull_meV_per_atom": 24, "cohesive_energy_eV_per_atom": 3.56, "band_gap_eV": 0.0, "states_at_fermi_level_per_eV_per_atom": 0.29, "unenhanced_sommerfeld_coefficient_mJ_per_K2_per_mol_of_atoms": 0.68, "density_g_per_cm3": 16.74, "volume_Å3_per_atom": 17.29, "magnetic_order": "none", "formation_energy_with_spin_orbit_eV_per_atom": -0.123, "band_gap_with_spin_orbit_eV": 0.0, "states_at_fermi_level_with_spin_orbit_per_eV_per_atom": 0.3, "dimensions_of_bonding": 3, "is_polar": false, "nearest_neighbours_Å": {"Au–Al": 2.63, "Au–Au": 2.75}, "neighbours": {"Au1 and Au4": "12 Au at 2.80 to 3.34 Å", "Au2 and Au6": "2 Al at 2.63 to 2.80 Å and 10 Au at 2.80 to 3.25 Å", "Au3 and Au5": "2 Al at 2.65 to 2.78 Å and 10 Au at 2.84 to 3.13 Å", "Au7": "1 Al at 2.66 Å and 10 Au at 2.75 to 3.34 Å", "Al": "9 Au at 2.63 to 2.80 Å"}, "shortest_distances_of_other_pairs_Å": {"Al–Al": 3.32}, "lowest_mixture_of_other_formulas": [{"formula": "Au4Al", "space_group": "P2_13", "share_of_atoms": 0.667, "formation_energy_eV_per_atom": -0.212, "structure_is_from": "the Materials Project"}, {"formula": "Au", "share_of_atoms": 0.333}], "energy_above_that_mixture_meV_per_atom": 24}, "notes_on_the_results": {"notes": ["The relaxed crystal is itself among the listed phases, one from Alexandria.", "No lower state came from starting with parallel spins."]}, "run_times": {"relaxation_and_ground_state": ["The learned potential PET-MAD, first guess at the structure, which DFT may not use (15 atoms): 13 s on 4 vCPUs (Intel Xeon).", "r²SCAN single point, 5 runs (15 atoms): from 9 s (45 k-points, spin-polarised) to 29 s (378 k-points) on 16 vCPUs, summing to 82 s.", "r²SCAN relaxation, 2 runs (15 atoms): 33 s (168 k-points, 5 steps) and 84 s (378 k-points, 9 steps) on 16 vCPUs (AMD EPYC).", "r²SCAN single point with band energies (15 atoms, 175 k-points, bands at 404 k-points): 34 s on 16 vCPUs (AMD EPYC).", "r²SCAN single point with density of states (15 atoms, 80 k-points, 640-point k-mesh for the density of states): 18 s on 16 vCPUs (AMD EPYC).", "r²SCAN+SOC single point with density of states (15 atoms, 80 k-points, 640-point k-mesh for the density of states): 1.8 min on 16 vCPUs (AMD EPYC).", "Together these used 96 vCPU-minutes."]}}